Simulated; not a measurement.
{"formula": "La5B4N9", "space_group": "Pbcm", "property": "Bader charges", "method": {"name": "r²SCAN, with Bader's analysis of the density", "program": "our DFT code", "known_error": "In our tests on over 100 crystals, our DFT code's and VASP's mean charges of an element differed by 0.01 e in the median, and by about 0.3 e at most, in perchlorates, where our DFT code's match a calculation with all the electrons."}, "notes": ["Sites are numbered by element in the order of the structure's list, and are given only where an element's atoms differ by 0.05 e or more.", "A Bader charge is not an oxidation state: in a salt it's usually smaller, and in an alloy it also counts how the atoms share the space.", "Our own script averages the atoms' charges, and gives any maximum of the density on a bond between two like atoms of a non-metal or metalloid to those atoms.", "The remaining notes are on the crystal's structure and ground state.", "The gap in r²SCAN is typically 20 to 30% too narrow, by our tests."], "values": {"mean_charges_e": {"La": 1.96, "B": 2.19, "N": -2.06}, "charges_of_unlike_sites_e": {"La1": 1.92, "La2": 1.94, "La3": 2.03, "La4": 1.94, "B1": 2.14, "B2": 2.22, "B3": 2.2, "N1": -1.99, "N2": -2.17, "N3": -2.01, "N4": -1.98, "N5": -2.0, "N6": -2.01, "N7": -2.18}, "mean_basin_volumes_Å3": {"La": 18.9, "B": 2.1, "N": 15.1}}, "structure": {"cell": {"a": 9.804, "b": 12.632, "c": 7.704}, "sites": [["La", "4c", 0.0101, 0.25, 0], ["La", "4d", 0.0053, 0.0049, 0.25], ["La", "4d", 0.3602, 0.8218, 0.25], ["La", "8e", 0.3456, 0.0853, 0.0035], ["B", "4d", 0.2441, 0.2588, 0.25], ["B", "4d", 0.4336, 0.5855, 0.25], ["B", "8e", 0.2263, 0.6288, 0.094], ["N", "4d", 0.1541, 0.3533, 0.25], ["N", "4d", 0.16, 0.6758, 0.25], ["N", "4d", 0.1785, 0.1533, 0.25], ["N", "4d", 0.3916, 0.2735, 0.25], ["N", "4d", 0.4669, 0.0022, 0.25], ["N", "8e", 0.1426, 0.5865, 0.5392], ["N", "8e", 0.3758, 0.6205, 0.0832]], "relaxed_in": "r²SCAN", "starting_structure": "a calculated one from the Materials Project"}, "ground_state": {"method": "r²SCAN", "program": "our DFT code", "energy_above_hull_meV_per_atom": 3, "magnetic_order": "none"}, "run_times": {"this_property": ["Our DFT code, r²SCAN single point with Bader charges (72 atoms, 54 k-points): 89 s on 16 vCPUs (AMD EPYC)."]}}